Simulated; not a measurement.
{"series": "Core levels after adsorption of water and the alcohols, ROH, on bare amorphous HfO₂", "what_changes": "the group R", "about": "These values are gathered from the members' own records, and the series may have further members that aren't given here. A pair of members is compared in the methods that have both. The methods disagree on it if two put it in opposite orders, each by more than any stated margin, and it's otherwise too close to tell if one is within that margin. Signs are counted likewise. A percentage is null where the mean size is within the margin. Agreement between methods doesn't show that they're right.", "quantities": [{"quantity": "O 1s binding energy from the clean face's vacuum level, in eV", "methods_and_checks": ["Plane-wave PAW DFT in VASP 6.6.1, as the difference of total energies with and without a core hole, corrected on a surface for the hole's periodic images. Each functional takes the same structure, which r²SCAN+rVV10 in our DFT code relaxed, mostly from a learned potential's proposal. Each element's binding energies are tied to one measured line, so the functionals' agreement on their size shows little, and it's their changes between members that test them. The runs have a frozen core, and on our test molecules r²SCAN's 2p shifts of Al, Si, P and S were on average 6 to 7% larger than all-electron PySCF's, by up to 0.6 eV, and some metals' were off by as large a share or more. A small shift whose initial- and final-state parts nearly cancel can be off by a larger one. A member with unlike atoms of an element gives the sort that its note names. Unless the quantity names an element, that atom can be of another element from one member to the next, as the one that binds comes first. Outside metals each face has its own zero, its vacuum level, so a change of binding energy between faces includes that of their potentials, and spectra wouldn't show it as it stands. Members can differ in their site and coverage, and their own records have the known errors."], "members": [{"member": "MeOH", "note": "1s of O in MeOH, bonded to H and C, and to Hf of the surface; its sort is unchecked against measurements", "r²SCAN": 538.88, "HSE06": 538.9, "PBEsol": 538.9}, {"member": "EtOH", "note": "1s of O in EtOH, bonded to H and C, and to Hf of the surface; its sort is unchecked against measurements", "r²SCAN": 537.87, "HSE06": 537.87, "PBEsol": 537.92}], "agreement": {"margin": 0.1, "all methods": {"on_each_member's_sign": {"agree": 2, "disagree": 0}, "on_each_pair's_order": {"agree": 1, "disagree": 0}}, "HSE06 against r²SCAN": {"on_each_member's_sign": {"agree": 2, "disagree": 0}, "on_each_pair's_order": {"agree": 1, "disagree": 0}, "mean_difference": 0.01, "mean_absolute_difference_as_percent_of_the_mean_size": 0.0, "mean_absolute_difference_in_changes_between_members_as_percent_of_their_mean_size": 2.0}, "PBEsol against r²SCAN": {"on_each_member's_sign": {"agree": 2, "disagree": 0}, "on_each_pair's_order": {"agree": 1, "disagree": 0}, "mean_difference": 0.035, "mean_absolute_difference_as_percent_of_the_mean_size": 0.0, "mean_absolute_difference_in_changes_between_members_as_percent_of_their_mean_size": 3.0}}}, {"quantity": "shift of the named atom's line from the free molecule's, in eV", "methods_and_checks": ["Plane-wave PAW DFT in VASP 6.6.1, as the difference of total energies with and without a core hole, corrected on a surface for the hole's periodic images. Each functional takes the same structure, which r²SCAN+rVV10 in our DFT code relaxed, mostly from a learned potential's proposal. Each element's binding energies are tied to one measured line, so the functionals' agreement on their size shows little, and it's their changes between members that test them. The runs have a frozen core, and on our test molecules r²SCAN's 2p shifts of Al, Si, P and S were on average 6 to 7% larger than all-electron PySCF's, by up to 0.6 eV, and some metals' were off by as large a share or more. A small shift whose initial- and final-state parts nearly cancel can be off by a larger one. A member with unlike atoms of an element gives the sort that its note names. Unless the quantity names an element, that atom can be of another element from one member to the next, as the one that binds comes first. Outside metals each face has its own zero, its vacuum level, so a change of binding energy between faces includes that of their potentials, and spectra wouldn't show it as it stands. Members can differ in their site and coverage, and their own records have the known errors."], "members": [{"member": "MeOH", "note": "1s of O in MeOH, bonded to H and C, and to Hf of the surface; counted from free MeOH's O bonded to H and C; its sort is unchecked against measurements", "r²SCAN": -0.22, "HSE06": -0.2, "PBEsol": -0.28}, {"member": "EtOH", "note": "1s of O in EtOH, bonded to H and C, and to Hf of the surface; counted from free EtOH's O bonded to H and C; its sort is unchecked against measurements", "r²SCAN": -0.9, "HSE06": -0.89, "PBEsol": -0.91}], "agreement": {"margin": 0.1, "all methods": {"on_each_member's_sign": {"agree": 2, "disagree": 0}, "on_each_pair's_order": {"agree": 1, "disagree": 0}}, "HSE06 against r²SCAN": {"on_each_member's_sign": {"agree": 2, "disagree": 0}, "on_each_pair's_order": {"agree": 1, "disagree": 0}, "mean_difference": 0.015, "mean_absolute_difference_as_percent_of_the_mean_size": 2.7, "mean_absolute_difference_in_changes_between_members_as_percent_of_their_mean_size": 1.5}, "PBEsol against r²SCAN": {"on_each_member's_sign": {"agree": 2, "disagree": 0}, "on_each_pair's_order": {"agree": 1, "disagree": 0}, "mean_difference": -0.035, "mean_absolute_difference_as_percent_of_the_mean_size": 6.3, "mean_absolute_difference_in_changes_between_members_as_percent_of_their_mean_size": 7.4}}}, {"quantity": "C 1s binding energy from the clean face's vacuum level, in eV", "methods_and_checks": ["Plane-wave PAW DFT in VASP 6.6.1, as the difference of total energies with and without a core hole, corrected on a surface for the hole's periodic images. Each functional takes the same structure, which r²SCAN+rVV10 in our DFT code relaxed, mostly from a learned potential's proposal. Each element's binding energies are tied to one measured line, so the functionals' agreement on their size shows little, and it's their changes between members that test them. The runs have a frozen core, and on our test molecules r²SCAN's 2p shifts of Al, Si, P and S were on average 6 to 7% larger than all-electron PySCF's, by up to 0.6 eV, and some metals' were off by as large a share or more. A small shift whose initial- and final-state parts nearly cancel can be off by a larger one. A member with unlike atoms of an element gives the sort that its note names. Unless the quantity names an element, that atom can be of another element from one member to the next, as the one that binds comes first. Outside metals each face has its own zero, its vacuum level, so a change of binding energy between faces includes that of their potentials, and spectra wouldn't show it as it stands. Members can differ in their site and coverage, and their own records have the known errors."], "members": [{"member": "MeOH", "note": "1s of C in MeOH, bonded to 3 H and O; its sort is unchecked against measurements", "r²SCAN": 292.16, "HSE06": 292.22, "PBEsol": 292.05}, {"member": "EtOH", "note": "1s of C in EtOH, bonded to 2 H, O and C; its sort is unchecked against measurements", "r²SCAN": 291.95, "HSE06": 292.01, "PBEsol": 291.89}], "agreement": {"margin": 0.1, "all methods": {"on_each_member's_sign": {"agree": 2, "disagree": 0}, "on_each_pair's_order": {"agree": 1, "disagree": 0}}, "HSE06 against r²SCAN": {"on_each_member's_sign": {"agree": 2, "disagree": 0}, "on_each_pair's_order": {"agree": 1, "disagree": 0}, "mean_difference": 0.06, "mean_absolute_difference_as_percent_of_the_mean_size": 0.0, "mean_absolute_difference_in_changes_between_members_as_percent_of_their_mean_size": 0.0}, "PBEsol against r²SCAN": {"on_each_member's_sign": {"agree": 2, "disagree": 0}, "on_each_pair's_order": {"agree": 1, "disagree": 0}, "mean_difference": -0.085, "mean_absolute_difference_as_percent_of_the_mean_size": 0.0, "mean_absolute_difference_in_changes_between_members_as_percent_of_their_mean_size": 23.8}}}, {"quantity": "shift from the substrate's own line, of a surface atom that the species has changed, in eV", "methods_and_checks": ["Plane-wave PAW DFT in VASP 6.6.1, as the difference of total energies with and without a core hole, corrected on a surface for the hole's periodic images. Each functional takes the same structure, which r²SCAN+rVV10 in our DFT code relaxed, mostly from a learned potential's proposal. Each element's binding energies are tied to one measured line, so the functionals' agreement on their size shows little, and it's their changes between members that test them. The runs have a frozen core, and on our test molecules r²SCAN's 2p shifts of Al, Si, P and S were on average 6 to 7% larger than all-electron PySCF's, by up to 0.6 eV, and some metals' were off by as large a share or more. A small shift whose initial- and final-state parts nearly cancel can be off by a larger one. A member with unlike atoms of an element gives the sort that its note names. Unless the quantity names an element, that atom can be of another element from one member to the next, as the one that binds comes first. Outside metals each face has its own zero, its vacuum level, so a change of binding energy between faces includes that of their potentials, and spectra wouldn't show it as it stands. Members can differ in their site and coverage, and their own records have the known errors."], "members": [{"member": "MeOH", "note": "4f7/2 of surface Hf bonded to 5 O, and to O of the species; its sort is unchecked against measurements", "r²SCAN": 0.54, "HSE06": 0.58, "PBEsol": 0.51}, {"member": "EtOH", "note": "4f7/2 of surface Hf bonded to 5 O, and to O of the species; its sort is unchecked against measurements", "r²SCAN": 0.12, "HSE06": 0.12, "PBEsol": 0.1}], "agreement": {"margin": 0.1, "all methods": {"on_each_member's_sign": {"agree": 1, "disagree": 0, "too_close_to_tell": 1}, "on_each_pair's_order": {"agree": 1, "disagree": 0}}, "HSE06 against r²SCAN": {"on_each_member's_sign": {"agree": 2, "disagree": 0}, "on_each_pair's_order": {"agree": 1, "disagree": 0}, "mean_difference": 0.02, "mean_absolute_difference_as_percent_of_the_mean_size": 6.1, "mean_absolute_difference_in_changes_between_members_as_percent_of_their_mean_size": 9.5}, "PBEsol against r²SCAN": {"on_each_member's_sign": {"agree": 1, "disagree": 0, "too_close_to_tell": 1}, "on_each_pair's_order": {"agree": 1, "disagree": 0}, "mean_difference": -0.025, "mean_absolute_difference_as_percent_of_the_mean_size": 7.6, "mean_absolute_difference_in_changes_between_members_as_percent_of_their_mean_size": 2.4}}}]}